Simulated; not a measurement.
{"material": "amorphous SiO₂/largely crystalline HfO₂ with an oxide layer of 50% Ce and 50% Yb, at 3.6×10¹⁴ cations/cm²", "family": "thinner and thicker dipole layers between amorphous silica and largely crystalline hafnia", "design": {"dopant": "Ce", "codopant": "Yb", "share": 50, "cations": 4}, "added_cations_1e14_per_cm2": {"Ce": 1.81, "Yb": 1.81}, "method": "Learned potentials made this structure. NEP89 quenched the two films, and PET-MAD relaxed them, and then, with every mass set to 25 u, melted the middle of the stack at 5000 K, held it at 3200 K for 4.5 ps, cooled it to 1400 K in 9 ps and then to 100 K, and relaxed it. r²SCAN in VASP at 420 eV (PAW, Γ point, dipole correction) then relaxed it for up to 12 steps, towards 0.12 eV/Å. Atoms tagged 0 stayed where the potentials put them, and those tagged 2 moved as one body. A threshold shift is the vacuum step of a blank, which is the same stack with a layer of HfO₂, less this stack's. The learned potential is poor for open 4f shells, so it melted Lu in place of Yb, and only the DFT relaxation tells the two apart. There Yb is trivalent, with its 4f electrons held in the core, so their levels are left out of the gap. Our DFT code has no PAW file of Eu, Gd or Yb with 4f in the core, so VASP calculated these cells. The undoped ones are our DFT code's. The blank's layer has as many cations as this one. What HSE06 adds to the blank is taken from a blank with eight. No cell was tested for whether bonds still join the silica to the hafnia.", "check_against_measurements": "At this dose the method failed its check. With La, Al and Y, mean shifts from the blank were 0.165 V off, where predicting no shift gives 0.166, though the three came out in the measured order. From the stack with no layer, which wasn't the check's zero, they were 0.05 V off. The measured values were interpolated or scaled from other doses, and the other elements and quantities are unchecked at this one. No measured shift was compared for Ce. No measured shift was compared for Yb.", "limits": "There is no silicon channel, gate metal or fixed charge, and the layer was put at the interface by hand. The potentials have no explicit long-range electrostatics. PET-MAD's energies favour large dipoles more than r²SCAN's do, so it probably exaggerates differences between layers. The slab's free faces can set its gap. The melt's height is fixed by an assumed volume for each oxide, which the added thickness mostly repeats.", "note": "This is one small glass. Its step scatters from glass to glass by 0.6 to 1.2 V, depending on the layer, so only the mean of many is a prediction. A state's shares are of its weight inside VASP's PAW spheres, and another division would give other shares.", "zero_of_the_shifts": "The blank only adds HfO₂ to HfO₂, which should shift nothing, yet its vacuum step lies 0.21 ± 0.05 V from that of the stack with no layer, for an unknown cause. So the zero of these shifts is unsure by about that much, and those from the blank were mostly more negative than the measured ones.", "threshold_shift_of_all_cells_V": {"mean": -0.228, "standard_error": 0.074, "cells": 122, "mean_from_the_stack_with_no_layer": -0.015}, "r2SCAN": {"vacuum_step_hafnia_less_silica_eV": -0.73, "slab_gap_eV": 1.269, "highest_filled_state_shares": {"O": 0.93, "Si": 0.0, "Hf": 0.07, "Yb": 0.0, "Ce": 0.0}, "lowest_empty_state_shares": {"O": 0.02, "Si": 0.0, "Hf": 0.0, "Yb": 0.0, "Ce": 0.98}, "threshold_shift_V": -0.187, "largest_force_left_eV_per_angstrom": 0.147, "dopants": {"Ce": {"effective_coordination_number": 4.76, "oxygen_bond_angstrom": 2.207, "share_of_its_oxygens_on_Si": 0.44, "share_of_its_oxygens_on_Hf": 0.56}, "Yb": {"effective_coordination_number": 4.67, "oxygen_bond_angstrom": 2.151, "share_of_its_oxygens_on_Si": 0.4, "share_of_its_oxygens_on_Hf": 0.7}}, "Si_O_Si_bridges": 41, "oxygens_on_one_Si": 16, "O_O_bonds": 0}, "structure_from_the_learned_potentials": {"cell_angstrom": [10.5, 10.5, 28.0], "elements": "O Si O O O O O O Si Si O O O Si O O O Si O O Si O O O Si Si O Si Si Si Si O O O O O O Si Si O Si O Si O O O O O Si Si O O O Si O O O Si O O Si O Si O O Si Si O O O O O Hf O O O Hf O O O O O O O O O Hf O Hf O O O O O O O Hf O O O O O Hf O Hf O O O Hf O Hf Hf Hf O O O Hf O Hf Hf O O O Hf Hf O Hf O Hf O O Hf O O O Hf O Hf Hf Hf O Hf O O O O Yb O Ce O Yb O O Ce O", "tags": "11000011000111110101000110110001100010001001010111000100100101010110100021211122221122221212212211122111121222221212111121122122212211111212211111111111111", "positions_angstrom": [[0.728, 2.967, 13.575], [0.711, 1.273, 9.572], [7.84, 9.416, 5.88], [8.157, 5.403, 7.669], [1.144, 0.239, 6.127], [3.814, 4.537, 5.867], [7.339, 8.628, 10.16], [6.692, 0.814, 9.971], [5.002, 1.686, 6.402], [2.759, 5.348, 6.83], [5.724, 2.92, 5.656], [3.571, 0.209, 12.558], [4.985, 9.422, 10.634], [4.165, 9.192, 12.011], [7.114, 4.598, 11.687], [4.803, 3.64, 16.848], [7.448, 3.324, 9.178], [8.547, 5.286, 11.458], [1.737, 1.59, 8.249], [2.625, 8.717, 11.694], [8.158, 5.497, 6.042], [0.932, 2.723, 5.928], [3.029, 6.828, 6.248], [9.155, 5.136, 9.978], [8.491, 8.394, 11.292], [9.995, 9.21, 8.932], [9.868, 8.614, 10.434], [10.229, 2.852, 12.281], [6.322, 9.556, 6.446], [4.019, 7.942, 6.864], [8.679, 4.283, 8.719], [5.218, 5.639, 10.241], [8.567, 6.849, 11.894], [1.177, 5.092, 6.729], [6.14, 9.698, 8.064], [0.122, 8.522, 5.884], [0.912, 10.476, 13.086], [4.744, 5.787, 8.726], [5.435, 4.437, 6.111], [9.903, 0.354, 8.982], [5.54, 4.384, 11.25], [5.652, 0.36, 5.786], [0.051, 3.935, 6.506], [4.654, 4.358, 12.571], [9.838, 3.474, 7.901], [5.299, 3.007, 10.411], [8.956, 8.503, 7.92], [1.656, 0.373, 10.539], [2.016, 10.237, 11.971], [6.227, 2.244, 9.319], [4.578, 7.365, 8.3], [5.369, 8.294, 6.032], [9.338, 4.465, 5.553], [3.437, 2.397, 17.295], [8.583, 6.984, 5.642], [2.973, 9.179, 6.773], [0.224, 2.448, 10.708], [1.333, 9.26, 6.73], [5.412, 1.902, 7.947], [8.933, 1.972, 12.636], [9.041, 8.372, 6.298], [4.473, 0.917, 16.963], [1.845, 1.586, 6.629], [8.198, 9.421, 12.473], [5.596, 4.886, 7.673], [8.579, 2.453, 17.441], [6.276, 9.75, 9.685], [3.397, 1.702, 6.219], [3.973, 5.998, 15.437], [3.217, 5.222, 8.412], [0.969, 8.95, 8.287], [6.674, 5.241, 5.412], [6.499, 7.764, 22.162], [6.745, 7.533, 16.638], [10.455, 6.026, 22.535], [1.736, 7.405, 17.431], [7.862, 9.451, 16.678], [9.402, 2.201, 18.846], [2.397, 9.522, 22.582], [5.202, 9.513, 22.531], [2.716, 4.266, 20.758], [10.496, 4.278, 20.572], [9.085, 10.185, 15.108], [6.589, 5.954, 18.549], [2.398, 6.016, 22.576], [7.971, 0.768, 20.771], [6.497, 0.765, 22.158], [7.643, 9.518, 22.588], [1.168, 3.095, 15.597], [0.002, 0.769, 20.575], [2.6, 9.805, 15.345], [10.447, 2.529, 22.526], [2.721, 0.767, 20.767], [0.542, 9.806, 16.891], [5.252, 7.759, 20.573], [7.974, 7.772, 20.777], [2.714, 9.532, 17.412], [7.757, 3.886, 17.363], [9.932, 2.42, 16.434], [5.245, 4.264, 20.565], [2.391, 2.521, 22.577], [7.664, 1.092, 17.079], [5.744, 0.753, 18.562], [9.323, 9.668, 18.862], [2.806, 5.741, 17.022], [0.004, 7.783, 20.582], [6.336, 9.666, 15.219], [7.968, 4.273, 20.765], [3.836, 6.016, 21.048], [7.638, 2.518, 22.577], [9.086, 6.022, 21.061], [1.248, 4.27, 22.155], [5.84, 4.046, 18.566], [5.251, 0.76, 20.57], [1.299, 5.044, 15.492], [5.2, 6.009, 22.527], [5.426, 7.724, 18.415], [2.112, 1.26, 17.644], [0.041, 8.026, 18.432], [5.351, 7.581, 15.061], [5.196, 2.517, 22.524], [9.196, 7.917, 16.859], [1.471, 9.519, 19.086], [1.254, 7.772, 22.165], [1.248, 0.77, 22.16], [3.987, 6.039, 18.702], [3.837, 9.517, 21.054], [7.643, 6.015, 22.586], [9.081, 2.522, 21.052], [6.319, 5.944, 14.474], [10.453, 9.53, 22.546], [3.832, 2.518, 21.047], [4.128, 2.48, 18.88], [2.317, 3.739, 17.352], [4.165, 9.523, 18.941], [0.569, 9.512, 14.839], [4.265, 8.169, 16.79], [6.494, 4.266, 22.153], [0.323, 0.641, 18.508], [9.09, 9.522, 21.066], [2.722, 7.769, 20.77], [8.235, 6.063, 17.201], [6.651, 9.44, 18.363], [9.461, 6.262, 18.8], [3.086, 2.337, 15.448], [9.704, 4.502, 12.338], [10.35, 5.802, 14.169], [0.405, 7.746, 14.231], [7.695, 0.611, 13.721], [8.928, 5.456, 15.494], [4.3, 0.584, 14.785], [5.94, 1.924, 14.179], [4.875, 8.476, 13.252], [5.277, 4.164, 14.622], [6.708, 2.387, 19.091]]}, "structure_after_r2SCAN": {"cell_angstrom": [10.5, 10.5, 28.0], "elements": "O Si O O O O O O Si Si O O O Si O O O Si O O Si O O O Si Si O Si Si Si Si O O O O O O Si Si O Si O Si O O O O O Si Si O O O Si O O O Si O O Si O Si O O Si Si O O O O O Hf O O O Hf O O O O O O O O O Hf O Hf O O O O O O O Hf O O O O O Hf O Hf O O O Hf O Hf Hf Hf O O O Hf O Hf Hf O O O Hf Hf O Hf O Hf O O Hf O O O Hf O Hf Hf Hf O Hf O O O O Yb O Ce O Yb O O Ce O", "tags": "11000011000111110101000110110001100010001001010111000100100101010110100021211122221122221212212211122111121222221212111121122122212211111212211111111111111", "positions_angstrom": [[0.965, 3.089, 13.336], [0.726, 1.257, 9.536], [7.84, 9.416, 5.88], [8.157, 5.403, 7.669], [1.144, 0.239, 6.127], [3.814, 4.537, 5.867], [7.391, 8.622, 10.126], [6.728, 0.804, 9.954], [5.002, 1.686, 6.402], [2.759, 5.348, 6.83], [5.724, 2.92, 5.656], [3.693, 0.146, 12.38], [4.996, 9.348, 10.481], [4.242, 9.098, 11.873], [7.136, 4.509, 11.647], [5.083, 3.421, 16.514], [7.448, 3.324, 9.178], [8.546, 5.267, 11.441], [1.737, 1.59, 8.249], [2.684, 8.652, 11.603], [8.158, 5.497, 6.042], [0.932, 2.723, 5.928], [3.029, 6.828, 6.248], [9.148, 5.154, 9.954], [8.526, 8.369, 11.266], [9.995, 9.21, 8.932], [9.912, 8.587, 10.422], [10.334, 2.853, 12.173], [6.322, 9.556, 6.446], [4.019, 7.942, 6.864], [8.679, 4.283, 8.719], [5.236, 5.625, 10.235], [8.534, 6.827, 11.839], [1.177, 5.092, 6.729], [6.14, 9.698, 8.064], [0.122, 8.522, 5.884], [1.068, 10.463, 13.013], [4.744, 5.787, 8.726], [5.435, 4.437, 6.111], [9.903, 0.354, 8.982], [5.551, 4.345, 11.207], [5.652, 0.36, 5.786], [0.051, 3.935, 6.506], [4.708, 4.306, 12.556], [9.838, 3.474, 7.901], [5.278, 2.978, 10.373], [8.956, 8.503, 7.92], [1.692, 0.335, 10.458], [2.121, 10.197, 11.854], [6.24, 2.225, 9.309], [4.578, 7.365, 8.3], [5.369, 8.294, 6.032], [9.338, 4.465, 5.553], [3.726, 2.129, 16.985], [8.583, 6.984, 5.642], [2.973, 9.179, 6.773], [0.278, 2.461, 10.609], [1.333, 9.26, 6.73], [5.412, 1.902, 7.947], [9.126, 1.929, 12.648], [9.041, 8.372, 6.298], [4.773, 0.684, 16.637], [1.845, 1.586, 6.629], [8.258, 9.411, 12.429], [5.596, 4.886, 7.673], [8.892, 2.185, 17.091], [6.332, 9.74, 9.657], [3.397, 1.702, 6.219], [4.481, 5.79, 15.209], [3.217, 5.222, 8.412], [0.969, 8.95, 8.287], [6.674, 5.241, 5.412], [6.849, 7.485, 21.789], [7.161, 7.32, 16.363], [10.805, 5.746, 22.162], [2.159, 7.138, 17.149], [8.304, 9.126, 16.53], [9.729, 1.915, 18.48], [2.747, 9.242, 22.21], [5.552, 9.234, 22.159], [3.066, 3.987, 20.386], [10.846, 3.998, 20.199], [9.45, 9.833, 14.943], [6.946, 5.667, 18.165], [2.748, 5.737, 22.204], [8.321, 0.488, 20.398], [6.847, 0.486, 21.786], [7.993, 9.239, 22.215], [1.483, 2.942, 15.35], [0.352, 0.489, 20.202], [2.927, 9.55, 15.069], [10.798, 2.25, 22.153], [3.071, 0.487, 20.394], [0.924, 9.484, 16.623], [5.602, 7.479, 20.201], [8.324, 7.492, 20.405], [3.061, 9.239, 17.114], [8.06, 3.616, 16.966], [10.249, 2.168, 16.071], [5.595, 3.984, 20.193], [2.741, 2.242, 22.204], [8.006, 0.836, 16.641], [6.05, 0.476, 18.214], [9.636, 9.372, 18.444], [3.212, 5.47, 16.698], [0.354, 7.503, 20.21], [6.657, 9.477, 15.018], [8.318, 3.993, 20.392], [4.186, 5.736, 20.676], [7.989, 2.239, 22.204], [9.436, 5.742, 20.689], [1.598, 3.991, 21.782], [6.175, 3.782, 18.226], [5.601, 0.481, 20.198], [1.787, 4.885, 15.237], [5.551, 5.73, 22.154], [5.803, 7.446, 18.096], [2.433, 0.992, 17.384], [0.442, 7.726, 18.101], [5.757, 7.463, 14.796], [5.546, 2.237, 22.151], [9.624, 7.59, 16.529], [1.801, 9.242, 18.786], [1.604, 7.492, 21.792], [1.598, 0.491, 21.787], [4.37, 5.767, 18.383], [4.187, 9.238, 20.681], [7.994, 5.735, 22.213], [9.431, 2.242, 20.679], [6.764, 5.875, 14.156], [10.803, 9.25, 22.173], [4.182, 2.238, 20.675], [4.478, 2.225, 18.537], [2.626, 3.489, 17.088], [4.504, 9.268, 18.601], [0.902, 9.242, 14.604], [4.656, 7.95, 16.491], [6.844, 3.986, 21.781], [0.672, 0.357, 18.182], [9.44, 9.242, 20.693], [3.072, 7.49, 20.397], [8.629, 5.784, 16.869], [6.985, 9.189, 18.1], [9.827, 5.964, 18.459], [3.289, 2.05, 15.176], [9.73, 4.455, 12.237], [10.83, 5.559, 13.882], [0.78, 7.533, 13.848], [8.019, 0.519, 13.84], [9.425, 5.122, 15.232], [4.568, 0.368, 14.503], [6.175, 1.777, 13.985], [5.031, 8.433, 13.093], [5.778, 4.043, 14.402], [7.054, 2.1, 18.663]]}, "run_times": ["melt and quench of 2 cells with the learned potential PET-MAD, 64 runs (155 atoms): 1,972 to 4,486 s each on 4 vCPUs (AMD EPYC, Intel Xeon).", "r²SCAN relaxation in VASP, 128 runs (155 atoms): 1,279 to 12,850 s each on 16 vCPUs (AMD EPYC, Intel Xeon).", "HSE06 single point in VASP, 4 runs (155 atoms): 1,274 to 2,523 s each on 16 vCPUs (AMD EPYC, Intel Xeon)."]}